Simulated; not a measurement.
{"formula": "Ga2O3", "space_group": "C2/m", "property": "a dopant's or impurity's charge states, levels and formation energy", "of": {"defect": "Gd on Ga's site", "site": ["Ga", "4i", 0.3413, 0, 0.1856]}, "series": ["Guests on Ga's site in Ga2O3 (C2/m)", "Gd on Ga's site in different crystals"], "results": {"r²SCAN": {"method": {"name": "r²SCAN supercell at one k-point, searched from several starting structures in PBEsol, corrected for its size, and set against HSE06's band edges, with the energies of the states that are stable or nearly so from a larger supercell of 160 atoms, with the 4f electrons of Gd held in the core, as many as Gd³⁺ has", "program": "VASP 6.6.1 for the supercells and the alignment of the band edges, and our DFT code for the host's permittivities, gap in HSE06 and competing phases, with our own scripts for the search, the relaxations and the size correction", "known_error": "As it's run here, against 16 measured levels of s and p elements on a site (12 in Si or Ge), this method was 0.09 eV off on average, or 7% of the gap (34% at worst), where guessing mid-gap is 31% off. That passed our mark. It gave no value for 2 more. The tests of the method as it's run here weren't blind: the calculation, and our rules for which values count, were refined after results on those cases had been seen, though nothing was fitted to them. Any level at which the 4f shell of Gd gains or loses an electron is missing, and so is any charge that needs one. Formation energies were checked only for 8 interstitial 3d metals in Si, and were 0.43 eV (16%) from measured ones on average, and mostly too low.", "formation_energies": "They are VASP's, all raised by 0.27 eV, which is our DFT code's difference from it on single points at a charge of 0, each with its own elements. That is because VASP's PAW files here are lighter."}, "values": {"host_band_gap_in_HSE06_eV": 4.2, "stable_charges": [0], "transition_levels": [], "formation_energy_with_fermi_level_at_valence_band_top_eV": {"0": 1.74}, "formation_energy_with_fermi_level_in_mid_gap_eV": 1.74, "growth_for_these_energies": {"favours_the_defect": "most", "chemical_potentials_from_elements_at_0_K_eV": {"Gd": -4.84, "Ga": -0.17}, "in_equilibrium_with": ["solid Gd₃Ga₅O₁₂ from the Materials Project"]}}, "bader_charges": {"method": "Bader's partition of r²SCAN's density in our DFT code, on VASP's structures and spins, in units of e. They are usually much smaller than formal charges.", "by_the_cell's_charge": {"0": {"guest": 2.19, "atom_that_it_replaces": 2.03, "nearest_neighbours": [{"element": "O", "count": 6, "mean_charge": -1.35, "in_the_perfect_crystal": -1.33}]}}}, "second_code": {"method": "Our DFT code repeated the stable states in r²SCAN as single points on VASP's structures and spins, with its own PAW files and its own energies of the elements. It then searched each for a lower electronic state, with the spin free and the atoms held. The structures, the band edges, any change in a larger supercell and any hydrogen-like estimate are taken from the first calculation, so those aren't checked. For a localised carrier only the closed shell at its structure was repeated, since its energy is taken from that.", "formation_energy_from_the_elements_in_mid_gap": {"VASP_eV": -3.2, "dft_eV": -2.93, "difference_as_percent": 8.4}, "search_by_charge": {"0": "It found no state more than 0.05 eV lower."}}}, "HSE06": {"method": {"name": "HSE06 supercell at one k-point, with the atoms relaxed from where r²SCAN left them after a search in PBEsol, and corrected for its size, with r²SCAN's changes of energy in a larger supercell of 160 atoms, with the 4f electrons of Gd held in the core, as many as Gd³⁺ has", "program": "Our DFT code, after the semilocal runs in VASP 6.6.1, with our own scripts for the search, the relaxations and the size correction", "known_error": "As it's run here, against 18 measured levels of s and p elements on a site (13 in Si or Ge), this method was 0.08 eV off on average, or 9% of the gap (36% at worst), and mostly too high, where guessing mid-gap is 32% off. That passed our mark. The tests of the method as it's run here weren't blind: the calculation, and our rules for which values count, were refined after results on those cases had been seen, though nothing was fitted to them. Any level at which the 4f shell of Gd gains or loses an electron is missing, and so is any charge that needs one."}, "values": {"host_band_gap_eV": 4.21, "stable_charges": null, "transition_levels": [{"charges": "+1/0", "above_valence_band_eV": null, "below_conduction_band_eV": null}]}}, "DD-RSH-CAM": {"method": {"name": "DD-RSH-CAM supercell at one k-point, with the atoms relaxed from where r²SCAN left them after a search in PBEsol, and corrected for its size, with r²SCAN's changes of energy in a larger supercell of 160 atoms, with the 4f electrons of Gd held in the core, as many as Gd³⁺ has", "program": "Our DFT code, after the semilocal runs in VASP 6.6.1, with our own scripts for the search, the relaxations and the size correction", "known_error": "As it's run here, against 16 measured levels of s and p elements on a site (13 in Si or Ge), this method was 0.10 eV off on average, or 10% of the gap (42% at worst), and mostly too high, where guessing mid-gap is 31% off. That passed our mark. It gave no value for 2 more. The tests of the method as it's run here weren't blind: the calculation, and our rules for which values count, were refined after results on those cases had been seen, though nothing was fitted to them. Any level at which the 4f shell of Gd gains or loses an electron is missing, and so is any charge that needs one."}, "values": {"host_band_gap_eV": 5.72, "stable_charges": null, "transition_levels": [{"charges": "+1/0", "above_valence_band_eV": null, "below_conduction_band_eV": null}]}}}, "agreement": "This defect has settled charges or levels only in r²SCAN, so no other functional confirms them.", "formation_energy_from_the_elements_in_mid_gap": {"about": "The guest comes from its element at 0 K, and any atom that it replaces returns to its own, so no compound limits their chemical potentials. The Fermi level is in the middle of HSE06's gap, and each method has its own lowest charge there. The elements have r²SCAN's structures and magnetic orders in each method, but for weak moments and moves worth under 0.05 eV, and any change that r²SCAN found in a larger supercell is added in each. Unless it's noted otherwise, the r²SCAN and rev-vdW-DF2 values are VASP's, shifted by our DFT code's difference from it on single points in r²SCAN. The HSE06 value comes from the same code and supercells as its levels, with no dispersion forces. The rev-vdW-DF2 value comes from single points in VASP on r²SCAN's structures and spins, at each charge within 0.5 eV of the lowest in r²SCAN. HSE06's and rev-vdW-DF2's formation energies haven't been checked against measurements. The shift of VASP's values is 0.27 eV upwards. The 4f electrons of Gd are held in the core, in the metal too, which may move all these values alike by some tenths of an eV.", "r²SCAN": {"program": "VASP, shifted towards our DFT code", "charge": 0, "energy_eV": -2.93}, "HSE06": {"program": "our DFT code", "charge": 0, "energy_eV": -2.85, "by_charge_with_fermi_level_at_valence_band_top_eV": {"0": -2.85}}, "rev-vdW-DF2": {"program": "VASP, shifted towards our DFT code", "charge": 0, "energy_eV": -2.7}, "agreement": {"on_the_sign": "they agree", "spread_eV": 0.23, "spread_as_percent_of_the_mean_size": 8}}, "explaining_quantities": {"about": "These are for the first supercell, and the charges that came out stable, except those whose energy is only an estimate. Each functional relaxes from the last one's structure, and stops once it's predicted to gain under 8 meV more (16 in r²SCAN, after its first step), so distances may be a few hundredths of an Å off its own minimum, or still the last one's. One k-point can split bonds that should be equal, by as much as 6% for a soft centre in a narrow gap, and so a splitting of that size doesn't show a real distortion. A guest's move off its site may be false too. Orbitals are Kohn–Sham ones at the supercell's one k-point, which misses the band edges, and count from that functional's own valence-band top with no correction for the cell's charge, so they aren't transition levels. The nearest atoms needn't all be bonded.", "host_band_edges_on_r²SCAN's_structure_with_the_mean_potentials_aligned": {"r²SCAN": {"valence_band_top_eV": 0.0, "conduction_band_bottom_eV": 3.0}, "HSE06": {"valence_band_top_eV": -0.86, "conduction_band_bottom_eV": 3.34}}, "host_static_permittivity_in_r²SCAN_principal_values": [10.1, 10.5, 12.4], "r²SCAN": {"moments_and_shares": "within VASP's atomic spheres", "nearest_atoms_of_the_replaced_atom_Å": {"O": [1.94, 1.95, 1.95, 2.01, 2.07, 2.07]}, "by_charge": {"+1": {"is_settled": false, "nearest_atoms_Å": {"O": [2.16, 2.16, 2.23, 2.25, 2.34, 2.35]}, "guest_off_its_site_Å": 0.28, "largest_move_of_a_host_atom_Å": 0.38, "percent_of_the_trapped_carrier_on_the_guest": 1}, "0": {"nearest_atoms_Å": {"O": [2.17, 2.19, 2.19, 2.29, 2.34, 2.35]}, "guest_off_its_site_Å": 0.24, "largest_move_of_a_host_atom_Å": 0.37, "the_cell's_moment_μB": 0, "highest_filled_orbital": {"eV": 0.0, "percent_on_the_guest": 0}, "lowest_empty_orbital": {"eV": 3.95, "percent_on_the_guest": 1}}}}, "HSE06": {"moments_and_shares": "Hirshfeld's and Voronoi's, in our DFT code", "nearest_atoms_of_the_replaced_atom_Å": {"O": [1.94, 1.94, 1.94, 2.01, 2.08, 2.08]}, "by_charge": {"+1": {"is_settled": false, "nearest_atoms_Å": {"O": [2.17, 2.17, 2.25, 2.25, 2.35, 2.36]}, "guest_off_its_site_Å": 0.26, "largest_move_of_a_host_atom_Å": 0.39, "the_cell's_moment_μB": 1, "moment_on_the_guest_μB": 0.0, "highest_filled_orbital": {"eV": -0.04, "percent_on_the_guest": 0}, "lowest_empty_orbital": {"eV": 1.57, "percent_on_the_guest": 1}}, "0": {"is_settled": false, "nearest_atoms_Å": {"O": [2.17, 2.18, 2.18, 2.29, 2.34, 2.35]}, "guest_off_its_site_Å": 0.22, "largest_move_of_a_host_atom_Å": 0.35, "the_cell's_moment_μB": 0, "highest_filled_orbital": {"eV": -0.02, "percent_on_the_guest": 0}, "lowest_empty_orbital": {"eV": 5.17, "percent_on_the_guest": 0}}}}, "DD-RSH-CAM": {"moments_and_shares": "Hirshfeld's and Voronoi's, in our DFT code", "nearest_atoms_of_the_replaced_atom_Å": {"O": [1.94, 1.94, 1.94, 2.01, 2.08, 2.08]}, "by_charge": {"+2": {"is_settled": false, "nearest_atoms_Å": {"O": [2.09, 2.19, 2.24, 2.27, 2.3, 2.38]}, "guest_off_its_site_Å": 0.38, "largest_move_of_a_host_atom_Å": 1.41, "the_cell's_moment_μB": 0, "highest_filled_orbital": {"eV": -0.09, "percent_on_the_guest": 0}, "lowest_empty_orbital": {"eV": 6.31, "percent_on_the_guest": 1}}, "+1": {"is_settled": false, "nearest_atoms_Å": {"O": [2.17, 2.18, 2.21, 2.27, 2.35, 2.36]}, "guest_off_its_site_Å": 0.24, "largest_move_of_a_host_atom_Å": 0.38, "the_cell's_moment_μB": 1, "moment_on_the_guest_μB": 0.0, "highest_filled_orbital": {"eV": -0.04, "percent_on_the_guest": 0}, "lowest_empty_orbital": {"eV": 3.91, "percent_on_the_guest": 0}}, "0": {"is_settled": false, "nearest_atoms_Å": {"O": [2.18, 2.18, 2.19, 2.29, 2.34, 2.35]}, "guest_off_its_site_Å": 0.19, "largest_move_of_a_host_atom_Å": 0.35, "the_cell's_moment_μB": 0, "highest_filled_orbital": {"eV": -0.02, "percent_on_the_guest": 0}, "lowest_empty_orbital": {"eV": 6.73, "percent_on_the_guest": 0}}}}}, "structure": {"host": {"relaxed_in": "r²SCAN", "relaxed_by": "our DFT code", "cell": {"a": 12.256, "b": 3.04, "c": 5.809, "beta": 103.81}, "sites": [["Ga", "4i", 0.0905, 0, 0.2948], ["Ga", "4i", 0.3413, 0, 0.1856], ["O", "4i", 0.1642, 0, 0.6091], ["O", "4i", 0.1733, 0, 0.0635], ["O", "4i", 0.4963, 0, 0.7562]], "starting_structure": "a measured one from the Crystallography Open Database"}, "defect_in_r²SCAN": {"supercell_vectors_Å": [[7.517, 1.52, -5.638], [-6.128, 7.599, -0.002], [4.74, 7.599, 5.643]], "the_16_nearest_atoms_from_the_guest_by_charge_Å": {"+1, not settled": [["O", -0.47, 1.84, 1.02], ["O", -0.48, -1.83, 1.04], ["O", 2.23, 0.02, -0.18], ["O", -2.0, 0.01, -1.01], ["O", 0.16, -1.62, -1.68], ["O", 0.15, 1.64, -1.68], ["O", 1.1, 0.01, 2.62], ["Ga", 0.01, -3.13, -0.27], ["Ga", 0.01, 3.15, -0.29], ["Ga", 0.17, -1.6, 2.73], ["Ga", 0.14, 1.61, 2.73], ["Ga", -1.71, -1.52, -2.37], ["Ga", -1.72, 1.54, -2.36], ["Ga", -3.3, 0.01, 0.32], ["O", -2.71, -0.01, 2.07], ["Ga", 3.08, -1.58, 0.33]], "0": [["O", 2.17, 0.01, 0.09], ["O", -0.51, -1.83, 1.08], ["O", -0.51, 1.84, 1.08], ["O", -2.06, 0.0, -1.0], ["O", 0.13, -1.64, -1.67], ["O", 0.12, 1.65, -1.67], ["O", 1.04, 0.01, 2.77], ["Ga", -0.02, -3.12, -0.24], ["Ga", -0.03, 3.13, -0.25], ["Ga", 0.09, -1.6, 2.79], ["Ga", 0.09, 1.61, 2.78], ["Ga", -1.76, -1.52, -2.33], ["Ga", -1.76, 1.53, -2.32], ["Ga", -3.33, 0.0, 0.36], ["Ga", 3.01, -1.57, 0.41], ["Ga", 3.01, 1.58, 0.4]]}}}, "notes": {"on all the methods": ["Charges from +2 to −2 were calculated, in a supercell of 80 atoms whose images lie 9.5 Å apart. There, at one mean-value k-point, away from Γ, VASP relaxed 79 defect structures with PBEsol, and then, with r²SCAN, the best at each charge that the defect held. A relaxation stops, often at its first step in the second functional, once it is predicted to gain under 4 meV more in the first or 8 meV in the second (16 after its first step), and that gain is counted. One that runs out of steps may have up to 50 meV left. The size correction (after Kumagai and Oba) uses a static permittivity of 10.1 to 12.5 by axis. Of the structures in PBEsol, 4 began from random distortions on the reported site, at a charge of 0. Where PBEsol left other forms near the best there, the lowest few were relaxed in r²SCAN too. That stage found no clearly lower state that is counted. Each of two sites of Ga had its own search through the charges. The numbers here are for the site Ga2, on which the defect costs least in r²SCAN, to within 0.1 eV, in mid-gap.", "The 4f electrons of Gd are held in the core, so any band edge, level or trapping that they would bring is left out.", "The levels on the other site are only for information, and are from r²SCAN's energies in the first supercell, counted from HSE06's valence-band top. On Ga1 it costs 0.72 eV more in mid-gap, and has (+1/0) at 0.86 eV.", "An electron that might trap itself beside it wasn't sought.", "Only the nearest neighbours are listed, so longer bonds may be left out.", "An element's sites are numbered in the order in which the structure lists them.", "Every value leaves out spin–orbit coupling, which in r²SCAN hardly changes the host's gap.", "The host was relaxed with its symmetry kept. On a coarser k-mesh that both codes took, VASP's gap with the supercell's PAW files differs from our DFT code's in HSE06 by −0.022 eV (−0.5%), and in DD-RSH-CAM by −0.020 eV (−0.4%).", "DD-RSH-CAM's share of exact exchange comes from the electronic permittivity in r²SCAN, and wasn't made self-consistent. Fitted to the screening in the random-phase approximation on r²SCAN's bands, its inverse range is 1.48 Å⁻¹.", "The search can still miss a lower structure. In 91 settled defects of a random sample, twelve further random starting structures at each charge that they held lowered the least energy at some Fermi level by over 0.1 eV in 11, in r²SCAN's first supercell. The median of those falls was 0.4 eV (17% of the gap), and the largest 1.9 eV. Counting unstable charges too, 27 of 424 states fell by over 0.1 eV. This record's values include no such further random structures.", "To scale any error here, 0.1 eV is 2.4% of this crystal's gap in HSE06. The tests and other runs of ours that the methods' notes cite mostly used earlier builds of the programs."], "on r²SCAN": ["Aligned by the mean electrostatic potential, HSE06's valence-band top lies 0.86 eV below r²SCAN's, and its conduction-band bottom 0.34 eV above r²SCAN's, whose gap is 3.00 eV with the supercell's settings. Unless it is said below, a deep level stays put while those edges move, so its depth changes by that edge's shift.", "With r²SCAN, VASP also relaxed the states that are stable or nearly so in a larger supercell, of 160 atoms whose images lie 12.2 Å apart, and corrected them likewise. That changed their energies by −0.02 eV at +1 with the hole trapped, −0.02 eV at +1 with the hole trapped in another way and −0.04 eV at 0. The results include those changes, while the structures and the relaxation that follows a capture are the first cell's. Any other charge takes the change of the nearest one that was repeated without a trapped carrier. Counting from the valence-band top, the first cell alone gave (+1/0) at 0.72 eV. Not all of that is settled.", "At a charge of 0, it has 6 O at 2.17 to 2.35 Å, where Ga had 6 O at 1.94 to 2.08 Å. At a charge of +1 the defect has the localised hole. It is shared by two O, which close from 2.77 to 2.35 Å and hold 49% and 35% of its orbital.", "The following capture's numbers are only for information, and aren't settled, since the energy of one of its two charges isn't. At a charge of +1 the defect can capture an electron from the conduction-band bottom, which frees 3.49 eV. The atoms then move, by 2.2 amu^½ Å in mass-weighted distance, and give 1.19 eV to phonons, so the emission peaks at 2.30 eV. Of that relaxation, 0.34 eV is the correction for the cell's size, mostly for the ions' polarisation beyond it. The motion and its forces are only those within the cell. By the forces that set off that motion, the phonons' mean energy is 58 meV, and so the Huang–Rhys factor is 21. That makes the band 0.62 eV wide at half its height in the cold, and 0.69 eV at 300 K. The two states' parabolas cross 1.1 eV up, which is the classical barrier to capture without light. Any error in HSE06's gap passes into these energies.", "A hole traps itself beside it by 0.70 eV, and in the perfect crystal by 0.68 eV, so the defect hardly binds it, and the energy and levels at a charge of +1 aren't counted.", "These numbers aren't settled, and are only for information. With the Fermi level at the valence-band top, the formation energy came out at 2.07 eV at a charge of +2 and 1.04 eV at +1. A localised carrier's energy is from an orbital of the distorted cell without it, and moves with its band edge from r²SCAN to HSE06. Counted from the valence-band top, the runs put the level (+1/0) at 0.70 eV.", "O₂ is taken as no richer than at 1000 K and 1 bar, and all else is at 0 K.", "HSE06 often makes so wide a gap too narrow, by a few tenths of an eV or, in the widest, by over 2 eV, so levels may lie further from one edge or both than is given, and one just inside the true gap may be missed. The edges' error also passes into the formation energies of charged states, and of those with a shallow or localised carrier.", "The chemical potentials rest on energies at 0 K in r²SCAN, by our DFT code, of the elements, the host and any competing phases, each relaxed within its symmetry and searched for lower magnetic states in small cells. Those phases were picked from lists of known and predicted crystals by earlier calculations and learned potentials' estimates, so one may have been missed. Unmeasured cells that seem to be only the host with a little of the guest weren't counted.", "The formation energy depends only on the difference between the two chemical potentials, and other pairs may give the same.", "In our DFT code's runs too the 4f electrons of Gd were held in the core, which can put a potential that is counted from the metal some tenths of an eV off."], "on HSE06": ["Our DFT code then relaxed the perfect cell and three of the defect's structures in HSE06, on the same lattice. The perfect cell's atoms moved by up to 0.02 Å, which gained 0.03 eV, and the defect's structures were given the same moves beforehand. The valence-band top and the gap of 4.21 eV are HSE06's by our DFT code for the crystal's own cell, whose atoms were relaxed likewise, but on a k-mesh and with its symmetry kept. That widened the gap by 0.01 eV.", "The study in r²SCAN has these doubts. A hole traps itself beside it by 0.70 eV, and in the perfect crystal by 0.68 eV, so the defect hardly binds it, and the energy and levels at a charge of +1 aren't counted. The hybrid started only from its structures, so a level beside a charge of +1 isn't settled here either.", "At each structure's end our DFT code searched for a lower electronic state, with the net spin free. The atoms were held in that search, so it can miss a state that is lower only once they have moved. For the states that count it found none more than 0.03 eV lower.", "With r²SCAN, VASP also relaxed the states that are stable or nearly so in a larger supercell, of 160 atoms whose images lie 12.2 Å apart, and corrected them likewise. That changed their energies by −0.02 eV at +1 and −0.04 eV at 0. HSE06 wasn't run in that cell, and its energies at those charges are given the same changes. Any other charge takes the change of the nearest one that was repeated without a trapped carrier. Where its own hole is spread and not trapped, that state takes the change of the one without it.", "As the Fermi level rises through the gap, the defect's charge seems to go from +1 to 0. (+1/0) isn't settled, and came out 0.27 eV above the valence-band top and 3.94 eV below the conduction-band bottom. No negative state was found to be stable in the gap.", "Counting from the valence-band top, the study from r²SCAN's energies, in HSE06's gap of 4.20 eV on r²SCAN's structure, has (+1/0) at 0.70 eV. That study's energy at a charge of +1 isn't plain r²SCAN's, whose self-interaction tends to spread a carrier. The trapped hole's energy is taken from its orbital, as calculated in the same structure without that carrier. Not all of that study's levels are settled.", "At a charge of 0, it has 6 O at 2.17 to 2.35 Å, where Ga had 6 O at 1.94 to 2.08 Å. At a charge of +1, with one unpaired electron and 88% of the atoms' spin on two O, it has 6 O at 2.17 to 2.36 Å, where Ga had 6 O at 1.94 to 2.08 Å, and lies 0.3 Å off the site.", "At a charge of +2 it can rearrange, but the best such structure that was found misses being stable by 0.33 eV where it comes nearest: it has 6 O at 2.08 to 2.37 Å, where Ga had 6 O at 1.94 to 2.08 Å, and lies 0.4 Å off the site, and one O atom has moved 1.4 Å off its site, and two O have formed a bond of 1.46 Å.", "The defect's own relaxation in HSE06 gained 0.08 eV at +2, 0.03 eV at +1 and 0.02 eV at 0. With self-interaction taken out, the study in r²SCAN traps a hole 0.70 eV from the valence-band top, at a charge of +1. Methods can differ by half an eV or more on such a carrier, even on one structure.", "The following capture's numbers are only for information, and aren't settled, since its level isn't. At a charge of +1 the defect can capture an electron from the conduction-band bottom, which frees 3.94 eV. The atoms then move, by 2.4 amu^½ Å in mass-weighted distance, and give 1.37 eV to phonons, so the emission peaks at 2.57 eV. Of that relaxation, 0.33 eV is the correction for the cell's size, mostly for the ions' polarisation beyond it. The motion and its forces are only those within the cell. By the forces that set off that motion, the phonons' mean energy is 59 meV, and so the Huang–Rhys factor is 23. That makes the band 0.67 eV wide at half its height in the cold, and 0.74 eV at 300 K. The two states' parabolas cross 1.2 eV up, which is the classical barrier to capture without light. Any error in HSE06's gap passes into these energies.", "HSE06 often makes so wide a gap too narrow, by a few tenths of an eV or, in the widest, by over 2 eV, so levels may lie further from one edge or both than is given, and one just inside the true gap may be missed.", "The search can miss holes that are trapped on separate anions, and the hybrid was given a further start for them only where its notes say so, on one choice of atoms. So a state with several holes may lie lower than any here, by some tenths of an eV or more, which would move or add levels on the valence band's side."], "on DD-RSH-CAM": ["Our DFT code then relaxed the perfect cell and three of the defect's structures in DD-RSH-CAM, on the same lattice. The perfect cell's atoms moved by up to 0.06 Å, which gained 0.18 eV, and the defect's structures were given the same moves beforehand. The valence-band top and the gap of 5.72 eV are DD-RSH-CAM's by our DFT code for the crystal's own cell, whose atoms were relaxed likewise, but on a k-mesh and with its symmetry kept. That widened the gap by 0.04 eV. DD-RSH-CAM's share of exact exchange falls from 100% at short range to 26% at long range, which is the inverse of the crystal's electronic permittivity, and is half way between at 0.3 Å.", "The study in r²SCAN has these doubts. A hole traps itself beside it by 0.70 eV, and in the perfect crystal by 0.68 eV, so the defect hardly binds it, and the energy and levels at a charge of +1 aren't counted. The hybrid started only from its structures, so a level beside a charge of +1 isn't settled here either.", "At a charge of +2, some of the holes are in a bond between the host's own O atoms. In DD-RSH-CAM the lowest such bond that we found in the perfect crystal, calculated likewise, has its own level (+2/0) 1.40 eV above the valence-band top. The defect's state in DD-RSH-CAM lies 0.74 eV higher than it would with such holes in such bonds far away (by that bond's energy in the first supercell), so they are taken as the host's, and that method counts no charge from +2 up. Whether a charge more positive than +1 is stable isn't known.", "At each structure's end our DFT code searched for a lower electronic state, with the net spin free. The atoms were held in that search, so it can miss a state that is lower only once they have moved. For the states that count it found none more than 0.03 eV lower.", "With r²SCAN, VASP also relaxed the states that are stable or nearly so in a larger supercell, of 160 atoms whose images lie 12.2 Å apart, and corrected them likewise. That changed their energies by −0.02 eV at +1 and −0.04 eV at 0. DD-RSH-CAM wasn't run in that cell, and its energies at those charges are given the same changes. Any other charge takes the change of the nearest one that was repeated without a trapped carrier. Where its own hole is spread and not trapped, that state takes the change of the one without it.", "As the Fermi level rises through the gap, the defect's charge seems to go from +2 to +1, then 0. (+2/+1) isn't settled, and came out 0.71 eV above the valence-band top and 5.02 eV below the conduction-band bottom. (+1/0) isn't settled, and came out 1.37 eV above the valence-band top and 4.36 eV below the conduction-band bottom. No negative state was found to be stable in the gap.", "Counting from the valence-band top, the study from r²SCAN's energies, in HSE06's gap of 4.2 eV, has (+1/0) at 0.70 eV. That puts (+1/0) 3.49 eV below HSE06's conduction-band bottom. That study's energy at a charge of +1 isn't plain r²SCAN's, whose self-interaction tends to spread a carrier. The trapped hole's energy is taken from its orbital, as calculated in the same structure without that carrier. Not all of that study's levels are settled.", "At a charge of 0, it has 6 O at 2.18 to 2.35 Å, where Ga had 6 O at 1.93 to 2.08 Å. At a charge of +1, with one unpaired electron and 81% of the atoms' spin on one O, it has 6 O at 2.17 to 2.36 Å, where Ga had 6 O at 1.93 to 2.08 Å. At a charge of +2, it has 6 O at 2.09 to 2.38 Å, where Ga had 6 O at 1.93 to 2.08 Å, and lies 0.4 Å off the site, and one O atom has moved 1.4 Å off its site, and two O have formed a bond of 1.44 Å.", "The defect's own relaxation in DD-RSH-CAM gained 0.21 eV at +2, 0.16 eV at +1 and 0.04 eV at 0. With self-interaction taken out, the study in r²SCAN traps a hole 0.70 eV from the valence-band top, at a charge of +1. Methods can differ by half an eV or more on such a carrier, even on one structure.", "The following capture's numbers are only for information, and aren't settled, since its level isn't. At a charge of +1 the defect can capture an electron from the conduction-band bottom, which frees 4.36 eV. The atoms then move, by 3.0 amu^½ Å in mass-weighted distance, and give 1.55 eV to phonons, so the emission peaks at 2.81 eV. Of that relaxation, 0.33 eV is the correction for the cell's size, mostly for the ions' polarisation beyond it. The motion and its forces are only those within the cell. By the forces that set off that motion, the phonons' mean energy is 53 meV, and so the Huang–Rhys factor is 29. That makes the band 0.68 eV wide at half its height in the cold, and 0.77 eV at 300 K. The two states' parabolas cross 1.3 eV up, which is the classical barrier to capture without light. Any error in DD-RSH-CAM's gap passes into these energies.", "In our tests on oxides of Zn, Cd or main-group metals, DD-RSH-CAM's gap was usually wider than the measured one, in nine of them by 0.7 eV on average. So this gap may be too wide, and levels may lie nearer one edge or both than is given.", "The search can miss holes that are trapped on separate anions, and the hybrid was given a further start for them only where its notes say so, on one choice of atoms. So a state with several holes may lie lower than any here, by some tenths of an eV or more, which would move or add levels on the valence band's side.", "This Gd has no valence electron left to give once the defect's charge is 0, so at +2 the further holes are on the host's atoms."]}, "run_times": ["HSE06 single point, with a search for lower states, in our DFT code (80 atoms): 228 s on 8 vCPUs (AMD EPYC).", "HSE06 relaxation, with a search for lower states, in our DFT code, 2 runs (80 atoms): 163 to 745 s each on 8 vCPUs (AMD EPYC).", "HSE06 band edges of the host in our DFT code (10 atoms): 18 s on 16 vCPUs (AMD EPYC).", "HSE06 relaxation of the host's own cell in our DFT code (10 atoms): 97 s on 8 vCPUs (Intel Xeon).", "HSE06 band edges of the host in our DFT code (10 atoms): 29 s on 8 vCPUs (AMD EPYC).", "HSE06 relaxation, with a search for lower states, in our DFT code, 2 runs (80 atoms): 17 to 24 s each on one H200.", "DD-RSH-CAM single point, with a search for lower states, in our DFT code (80 atoms): 378 s on 8 vCPUs (AMD EPYC).", "DD-RSH-CAM relaxation, with a search for lower states, in our DFT code (80 atoms): 300 s on 8 vCPUs (AMD EPYC).", "DD-RSH-CAM band edges of the host in our DFT code (10 atoms): 24 s on 16 vCPUs (AMD EPYC).", "DD-RSH-CAM relaxation of the host's own cell in our DFT code (10 atoms): 240 s on 8 vCPUs (Intel Xeon).", "DD-RSH-CAM band edges of the host in our DFT code (10 atoms): 210 s on 8 vCPUs (Intel Xeon).", "DD-RSH-CAM relaxation, with a search for lower states, in our DFT code, 3 runs (80 atoms): 27 to 36 s each on one H100.", "HSE06 single point, with a search for lower states, in our DFT code (80 atoms): 12 s on one H200.", "DD-RSH-CAM single point, with a search for lower states, in our DFT code (80 atoms): 11 s on one H200.", "HSE06 single point of a reference in our DFT code, 2 runs (2 to 4 atoms): 27 to 37 s each on 8 vCPUs (AMD EPYC).", "r²SCAN single point, with a search for lower states, in our DFT code, 3 runs (80 atoms): 55 to 125 s each on 8 vCPUs (AMD EPYC, Intel Xeon).", "r²SCAN single point of a reference in our DFT code, 2 runs (2 to 4 atoms): 4 to 6 s each on 8 vCPUs (AMD EPYC)."]}